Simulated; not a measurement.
{"formula": "SrZnF4", "space_group": "I4_1/a", "property": "point defect", "of": {"defect": "S on F's site"}, "method": {"name": "HSE06 supercell at one k-point, with the atoms held where r²SCAN left them after a search in PBEsol, and corrected for its size", "program": "VASP 6.6.1, with our DFT code for the band gap and the permittivities, and pydefect 0.10.1 for the correction"}, "notes": ["Charges from +3 to −1 were calculated, in a supercell of 60 atoms whose images lie 10.4 Å apart. There, at one mean-value k-point, away from Γ, VASP relaxed 17 defect structures with PBEsol, and then, with r²SCAN, the best at each charge that the defect held. A relaxation stops, often at its first step in the second functional, once it is predicted to gain under 4 meV more in the first or 8 meV in the second, and that gain is counted. One that runs out of steps may have up to 50 meV left. The size correction (after Kumagai and Oba) uses a static permittivity of 8.0 to 11.6 by axis.", "The remaining notes are on the crystal's structure and ground state.", "The gap of a halide in r²SCAN is typically 25 to 35% too narrow, by our tests."], "caution": "Some of these results are doubtful; see the notes after them.", "values": {"host_band_gap_eV": 7.6, "stable_charges": [3, 1, 0, -1], "further_charges_may_be_stable": true, "transition_levels": [{"charges": "+3/+1", "above_valence_band_eV": 2.91, "below_conduction_band_eV": 4.69}, {"charges": "+1/0", "above_valence_band_eV": 3.43, "below_conduction_band_eV": 4.17}, {"charges": "0/-1", "above_valence_band_eV": 3.76, "below_conduction_band_eV": 3.84}]}, "structure": {"origin_choice": 2, "cell": {"a": 5.445, "c": 11.635}, "sites": [["Sr", "4a", 0, 0.25, 0.125], ["Zn", "4b", 0, 0.25, 0.625], ["F", "16f", 0.1638, -0.0036, 0.7103]], "relaxed_in": "r²SCAN", "starting_structure": "a measured one from the Crystallography Open Database"}, "ground_state": {"method": "r²SCAN", "program": "our DFT code", "energy_above_hull_meV_per_atom": 17, "magnetic_order": "none"}, "notes_on_the_results": {"notes": ["VASP then ran HSE06 on five of the defect's structures and on the perfect cell, with the atoms held. Those are the states that were stable in r²SCAN or might become so, and the hybrid hasn't tested any other charge. The valence-band top is the perfect cell's highest level, moved by r²SCAN's step from its k-point to the true top, and the gap of 7.6 eV is HSE06's by our DFT code.", "As the Fermi level rises through the gap, the defect's charge goes from +3 to +1, then 0, then −1. (+3/+1) lies 2.91 eV above the valence-band top and 4.69 eV below the conduction-band bottom. It takes more than one electron at once (negative U), and there the charge +2 lies 0.38 eV higher. (+1/0) lies 3.43 eV above the valence-band top and 4.17 eV below the conduction-band bottom. (0/−1) lies 3.76 eV above the valence-band top and 3.84 eV below the conduction-band bottom.", "Counting from the valence-band top, the study from r²SCAN's energies, in the same gap, has (+3/+1) at 2.80 eV; (+1/0) at 3.20 eV; (0/−1) at 3.73 eV.", "At a charge of −1, it has 2 Zn at 2.17 to 2.26 Å and 2 Sr at 2.87 Å, where F had 1 Zn at 1.92 Å and 2 Sr at 2.48 to 2.50 Å, and lies 0.6 Å off the site, and 2 F atoms have moved 0.6 to 0.8 Å away from the defect's site. At a charge of 0, with one unpaired electron and 84% of the atoms' spin on one S, it has 2 Zn at 2.25 to 2.48 Å and 2 Sr at 2.95 to 3.02 Å, where F had 1 Zn at 1.92 Å and 2 Sr at 2.48 to 2.50 Å, and lies 0.6 Å off the site. At a charge of +1, it has 1 F at 1.78 Å, where F had 1 Zn at 1.92 Å and 2 Sr at 2.48 to 2.50 Å (of which 2 Sr are now 2.86 to 3.15 Å away and 1 Zn is now 2.31 Å away), and lies 0.7 Å off the site, and one F atom has moved 1.5 Å towards the defect's site. At a charge of +3, it has 2 F at 1.61 to 1.72 Å, where F had 1 Zn at 1.92 Å and 2 Sr at 2.48 to 2.50 Å (of which 2 Sr are now 3.36 to 3.38 Å away and 1 Zn is now 3.80 Å away), and lies 1.7 Å off the site, and one Zn atom has moved 2.2 Å away from the defect's site.", "At a charge of +3, HSE06 leaves a force of 0.9 eV/Å, net of any in the perfect cell, on an atom, so that state might gain up to some tenths of an eV by relaxing.", "At a charge of +3 at least one starting structure didn't settle, or rearranged the whole cell, and is left out.", "No charge more positive than +3 was calculated, though it may reach one, so a level may be missing. Only the nearest neighbours are listed, so longer bonds may be left out.", "HSE06 often makes so wide a gap too narrow, by a few tenths of an eV or, in the widest, by over 2 eV, so levels may lie further from one edge or both than is given, and one just inside the true gap may be missed.", "Another form of this crystal is 2 meV per atom lower, so this one may be unstable to a distortion that this supercell can't hold."], "on_the_method": {"known_error": "Only two deep acceptors' levels were checked, which were 0.06 and 0.13 eV deeper than measured."}}, "run_times": {"this_property": ["Our DFT code, r²SCAN single point (12 atoms, 75 k-points): 8 s on 4 vCPUs (AMD EPYC).", "Our DFT code, HSE06 single point with band energies (12 atoms, 32 k-points, bands at 1 k-point): 25 s on 16 vCPUs (AMD EPYC).", "Our DFT code, r²SCAN single point with band energies (12 atoms, 128 k-points, bands at 4 k-points): 9 s on 4 vCPUs (AMD EPYC).", "Our DFT code, r²SCAN DFPT Γ-point phonons, permittivity and Born charges with their ground state (12 atoms, 75 k-points, further k-points of its own for the field's response): 16 s on 16 vCPUs (AMD EPYC).", "pydefect, finite-size charge corrections, 22 runs: 2 to 3 s each on 4 vCPUs (AMD EPYC), summing to 55 s.", "Its runs, timed or not, include those on the perfect crystal, and the semilocal search for the defect's structures."]}}